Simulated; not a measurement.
{"material": "amorphous SiO₂/largely crystalline HfO₂ with an oxide layer of 50% Mg and 50% Po, at 10.9×10¹⁴ cations/cm²", "family": "thinner and thicker dipole layers between amorphous silica and largely crystalline hafnia", "design": {"dopant": "Mg", "codopant": "Po", "share": 50, "cations": 12}, "added_cations_1e14_per_cm2": {"Mg": 5.44, "Po": 5.44}, "method": "Learned potentials made this structure. NEP89 quenched the two films, and PET-MAD relaxed them, and then, with every mass set to 25 u, melted the middle of the stack at 5000 K, held it at 3200 K for 4.5 ps, cooled it to 1400 K in 9 ps and then to 100 K, and relaxed it. r²SCAN at 500 eV (PAW, Γ point, dipole correction) then relaxed it for up to 12 steps, towards 0.12 eV/Å. Atoms tagged 0 stayed where the potentials put them, and those tagged 2 moved as one body. The undoped stacks' and crystalline oxides' values were calculated beforehand in the DFT code, with the same PAW files. A threshold shift is the vacuum step of a blank, which is the same stack with a layer of HfO₂, less this stack's. The blank's layer has as many cations as this one. What HSE06 adds to the blank is taken from a blank with eight. No cell was tested for whether bonds still join the silica to the hafnia.", "check_against_measurements": "At this dose the method failed its check. With La, Al and Y, mean shifts from the blank were 0.37 V off, where predicting no shift gives 0.29, though the three came out in the measured order. From the stack with no layer, which wasn't the check's zero, they were 0.20 V off. The measured values were interpolated or scaled from other doses, and the other elements and quantities are unchecked at this one. Measured with Mg alone, in other stacks: −0.2 V (Ritzenthaler et al., ICICDT 2015) and −0.5 V (Sato et al., VLSI Symposium 2008), both at unknown doses. No measured shift was compared for Po.", "limits": "There is no silicon channel, gate metal or fixed charge, and the layer was put at the interface by hand. The potentials have no explicit long-range electrostatics. PET-MAD's energies favour large dipoles more than r²SCAN's do, so it probably exaggerates differences between layers. The slab's free faces can set its gap. The melt's height is fixed by an assumed volume for each oxide, which the added thickness mostly repeats.", "note": "This is one small glass. Its step scatters from glass to glass by 0.6 to 1.2 V, depending on the layer, so only the mean of many is a prediction. A state's shares are as the DFT code divides it among the atoms, and another division would give other shares.", "zero_of_the_shifts": "The blank only adds HfO₂ to HfO₂, which should shift nothing, yet its vacuum step lies 0.41 ± 0.05 V from that of the stack with no layer, for an unknown cause. So the zero of these shifts is unsure by about that much, and those from the blank were mostly more negative than the measured ones.", "threshold_shift_of_all_cells_V": {"mean": -0.661, "standard_error": 0.072, "cells": 127, "mean_from_the_stack_with_no_layer": -0.252}, "r2SCAN": {"vacuum_step_hafnia_less_silica_eV": -0.107, "slab_gap_eV": 3.028, "highest_filled_state_shares": {"Si": 0.0, "O": 0.95, "Hf": 0.05, "Mg": 0.0, "Po": 0.0}, "lowest_empty_state_shares": {"Si": 0.02, "O": 0.47, "Hf": 0.03, "Mg": 0.0, "Po": 0.48}, "threshold_shift_V": -0.633, "largest_force_left_eV_per_angstrom": 1.013, "dopants": {"Mg": {"effective_coordination_number": 4.55, "oxygen_bond_angstrom": 2.064, "share_of_its_oxygens_on_Si": 0.33, "share_of_its_oxygens_on_Hf": 0.71}, "Po": {"effective_coordination_number": 4.18, "oxygen_bond_angstrom": 2.144, "share_of_its_oxygens_on_Si": 0.45, "share_of_its_oxygens_on_Hf": 0.45}}, "Si_O_Si_bridges": 41, "oxygens_on_one_Si": 15, "O_O_bonds": 0}, "structure_from_the_learned_potentials": {"cell_angstrom": [10.5, 10.5, 31.0], "elements": "Si O O Si Si Si Si O O Si Si O Si O O O O O O Si O O Si O O O O Si O Si O Si O O O O O O Si O O O Si O Si O Si Si O Si O Si Si O O Si O O O O O O O Si O Si O O O O O O O O O O Hf O O O O O O Hf Hf O Hf Hf Hf Hf O Hf O O Hf Hf Hf O O O O O O Hf Hf O O O O O O O Hf O O Hf O O O O O Hf O Hf O O O O O O O Hf O Hf O Hf Hf O O O Hf O Hf Hf O O Mg O O Mg Po O O Po O O O Po Po O O Po O Mg Mg O Mg Mg O O O O O Po", "tags": "111001111100101010001101100110101000101010111000011100101001101101110101111211211211111112111211211121221121112122111221211122121221121121112211111111111111111111111111111111", "positions_angstrom": [[3.411, 7.522, 13.278], [5.896, 2.717, 10.021], [0.214, 5.99, 15.236], [3.596, 3.694, 6.736], [5.059, 10.08, 8.556], [8.001, 4.722, 12.357], [6.851, 9.592, 15.183], [8.562, 8.53, 10.94], [0.889, 9.0, 18.21], [3.47, 5.588, 10.998], [6.963, 6.134, 8.324], [6.933, 4.547, 8.614], [9.974, 9.315, 10.945], [4.485, 0.013, 5.346], [6.137, 8.365, 15.882], [4.47, 0.942, 7.86], [2.957, 1.225, 13.276], [0.477, 1.61, 8.003], [4.698, 9.013, 7.408], [1.615, 8.083, 7.195], [4.364, 7.517, 14.567], [10.316, 5.982, 9.429], [4.222, 6.594, 6.689], [9.238, 4.635, 13.442], [8.126, 3.842, 10.995], [10.227, 4.294, 7.346], [6.672, 10.283, 8.723], [5.416, 4.02, 9.208], [7.706, 10.326, 16.443], [5.058, 1.201, 6.343], [0.629, 2.626, 11.702], [3.952, 9.093, 5.945], [10.04, 0.015, 9.857], [4.401, 7.62, 5.408], [2.312, 8.982, 5.986], [0.42, 6.954, 7.123], [3.577, 8.872, 12.379], [8.428, 6.353, 7.621], [3.94, 1.751, 12.08], [5.656, 6.439, 7.432], [2.363, 6.499, 10.272], [4.059, 3.789, 8.284], [4.784, 9.464, 11.467], [3.029, 1.974, 10.72], [7.528, 2.441, 10.285], [4.502, 2.638, 5.892], [7.608, 0.792, 7.824], [0.862, 3.185, 7.82], [8.03, 2.126, 8.695], [7.281, 7.582, 11.079], [1.911, 7.152, 13.738], [0.754, 6.698, 10.534], [9.959, 5.845, 7.862], [2.048, 3.235, 6.72], [0.626, 8.293, 10.476], [10.395, 0.1, 8.257], [6.845, 7.083, 9.617], [1.39, 3.783, 9.247], [3.802, 5.15, 6.088], [4.378, 9.542, 9.905], [4.008, 6.289, 12.357], [8.996, 0.065, 7.395], [4.703, 3.025, 12.69], [4.491, 8.078, 16.196], [0.916, 9.347, 7.996], [1.846, 3.106, 10.687], [5.022, 0.524, 11.884], [6.091, 8.53, 11.685], [6.688, 1.162, 6.508], [4.804, 5.173, 10.204], [2.917, 7.122, 7.604], [7.766, 1.259, 11.296], [1.253, 0.893, 21.448], [7.514, 2.803, 16.075], [9.679, 2.906, 20.406], [6.761, 0.32, 25.654], [7.902, 3.515, 19.634], [5.505, 10.23, 19.987], [8.691, 6.097, 24.014], [2.563, 4.328, 11.494], [2.638, 1.035, 16.054], [9.955, 4.056, 23.273], [6.355, 4.982, 16.092], [0.38, 10.483, 19.838], [0.551, 4.205, 19.298], [3.788, 3.971, 17.697], [3.961, 1.03, 20.042], [5.961, 5.231, 21.05], [0.213, 2.428, 22.248], [5.288, 5.897, 24.524], [9.712, 0.313, 18.167], [5.614, 2.368, 22.823], [0.323, 5.837, 20.66], [3.601, 9.488, 24.482], [4.626, 8.414, 20.841], [10.322, 6.031, 22.669], [7.627, 7.675, 23.308], [6.026, 4.433, 18.859], [2.72, 8.322, 16.18], [9.081, 4.44, 18.088], [6.673, 4.898, 25.498], [7.886, 9.222, 13.969], [0.393, 7.598, 23.778], [5.521, 9.939, 24.464], [2.53, 9.979, 17.271], [6.619, 8.38, 21.636], [7.435, 2.763, 23.564], [6.342, 6.025, 22.822], [6.516, 3.206, 21.138], [3.848, 7.523, 22.381], [2.013, 2.56, 23.399], [7.661, 9.017, 18.863], [2.765, 0.632, 23.226], [6.086, 7.968, 24.634], [1.557, 3.521, 20.91], [1.093, 7.351, 19.512], [3.166, 7.687, 19.516], [6.406, 0.352, 22.846], [4.647, 4.184, 23.5], [3.997, 2.319, 21.549], [3.534, 6.628, 25.026], [2.896, 4.162, 22.314], [4.678, 2.808, 15.5], [9.212, 8.832, 17.615], [8.569, 9.354, 23.925], [9.913, 0.888, 23.369], [9.221, 10.35, 21.011], [8.926, 2.484, 25.603], [7.88, 5.419, 20.501], [1.862, 5.723, 22.991], [4.481, 1.374, 24.05], [2.476, 3.109, 16.394], [2.329, 0.447, 19.063], [8.203, 1.013, 24.484], [5.544, 6.818, 19.839], [10.203, 9.384, 22.661], [8.327, 4.14, 24.699], [7.253, 1.993, 18.502], [9.135, 7.62, 21.872], [3.919, 4.955, 20.726], [2.484, 7.756, 23.782], [1.48, 9.687, 23.53], [5.731, 3.073, 17.437], [4.001, 5.777, 18.741], [1.084, 3.041, 17.778], [4.748, 1.505, 18.205], [6.262, 10.375, 18.16], [9.651, 7.3, 18.789], [10.24, 9.751, 12.494], [4.212, 1.001, 14.808], [0.629, 1.315, 13.393], [6.897, 4.126, 13.388], [0.152, 6.183, 11.934], [0.828, 4.976, 13.542], [0.817, 2.827, 14.808], [1.832, 5.675, 18.462], [7.61, 6.292, 12.022], [9.069, 1.528, 16.305], [5.072, 4.459, 14.257], [5.973, 0.244, 14.479], [9.051, 1.344, 14.146], [8.443, 5.102, 16.114], [3.642, 10.171, 21.627], [2.111, 6.534, 15.789], [7.444, 0.688, 13.044], [8.643, 7.333, 16.077], [8.063, 7.37, 20.068], [7.268, 10.114, 20.978], [4.514, 9.519, 17.189], [10.309, 9.415, 15.658], [0.848, 8.792, 20.904], [2.666, 4.734, 15.216], [4.411, 6.71, 17.061], [9.706, 8.146, 14.246]]}, "structure_after_r2SCAN": {"cell_angstrom": [10.5, 10.5, 31.0], "elements": "Si O O Si Si Si Si O O Si Si O Si O O O O O O Si O O Si O O O O Si O Si O Si O O O O O O Si O O O Si O Si O Si Si O Si O Si Si O O Si O O O O O O O Si O Si O O O O O O O O O O Hf O O O O O O Hf Hf O Hf Hf Hf Hf O Hf O O Hf Hf Hf O O O O O O Hf Hf O O O O O O O Hf O O Hf O O O O O Hf O Hf O O O O O O O Hf O Hf O Hf Hf O O O Hf O Hf Hf O O Mg O O Mg Po O O Po O O O Po Po O O Po O Mg Mg O Mg Mg O O O O O Po", "tags": "111001111100101010001101100110101000101010111000011100101001101101110101111211211211111112111211211121221121112122111221211122121221121121112211111111111111111111111111111111", "positions_angstrom": [[3.428, 7.554, 13.149], [5.924, 2.76, 10.05], [0.252, 6.132, 15.244], [3.596, 3.694, 6.736], [5.059, 10.08, 8.556], [7.93, 4.736, 12.333], [6.967, 9.646, 15.129], [8.559, 8.549, 11.037], [0.789, 8.821, 18.052], [3.435, 5.599, 10.955], [6.963, 6.134, 8.324], [6.933, 4.547, 8.614], [9.948, 9.385, 10.964], [4.485, 0.013, 5.346], [6.138, 8.557, 15.989], [4.47, 0.942, 7.86], [2.989, 1.078, 13.304], [0.477, 1.61, 8.003], [4.698, 9.013, 7.408], [1.615, 8.083, 7.195], [4.433, 7.755, 14.382], [10.307, 6.013, 9.424], [4.222, 6.594, 6.689], [9.011, 4.853, 13.634], [8.228, 3.878, 10.977], [10.227, 4.294, 7.346], [6.672, 10.283, 8.723], [5.415, 4.027, 9.205], [7.809, 10.386, 16.384], [5.058, 1.201, 6.343], [0.556, 2.715, 11.765], [3.952, 9.093, 5.945], [10.006, 0.032, 9.834], [4.401, 7.62, 5.408], [2.312, 8.982, 5.986], [0.42, 6.954, 7.123], [3.508, 8.865, 12.215], [8.428, 6.353, 7.621], [3.828, 1.653, 12.065], [5.656, 6.439, 7.432], [2.318, 6.554, 10.311], [4.059, 3.789, 8.284], [4.77, 9.472, 11.405], [2.874, 1.925, 10.738], [7.561, 2.473, 10.282], [4.502, 2.638, 5.892], [7.608, 0.792, 7.824], [0.862, 3.185, 7.82], [8.03, 2.126, 8.695], [7.264, 7.602, 11.083], [1.915, 7.169, 13.506], [0.696, 6.724, 10.57], [9.959, 5.845, 7.862], [2.048, 3.235, 6.72], [0.583, 8.323, 10.552], [10.395, 0.1, 8.257], [6.88, 7.103, 9.606], [1.39, 3.783, 9.247], [3.802, 5.15, 6.088], [4.35, 9.504, 9.855], [4.058, 6.263, 12.32], [8.996, 0.065, 7.395], [4.483, 3.05, 12.511], [4.393, 8.194, 15.978], [0.916, 9.347, 7.996], [1.758, 3.119, 10.722], [4.992, 0.53, 11.782], [6.059, 8.532, 11.663], [6.688, 1.162, 6.508], [4.77, 5.191, 10.165], [2.917, 7.122, 7.604], [7.795, 1.296, 11.293], [1.421, 0.809, 21.202], [7.503, 3.113, 15.895], [9.728, 2.749, 20.277], [6.828, 0.184, 25.432], [8.021, 3.46, 19.451], [5.416, 9.998, 19.643], [8.758, 5.96, 23.792], [2.502, 4.371, 11.483], [2.424, 1.092, 15.828], [10.022, 3.92, 23.05], [6.337, 5.336, 15.548], [0.514, 10.353, 19.696], [0.607, 4.037, 19.108], [3.878, 4.041, 17.415], [3.889, 0.84, 19.798], [5.992, 5.053, 20.876], [0.279, 2.303, 22.067], [5.356, 5.76, 24.301], [9.878, 0.305, 18.012], [5.684, 2.202, 22.589], [0.365, 5.679, 20.44], [3.669, 9.351, 24.26], [4.67, 8.259, 20.68], [10.385, 5.89, 22.474], [7.695, 7.538, 23.086], [6.214, 4.367, 18.548], [2.576, 8.182, 16.002], [9.325, 3.992, 17.911], [6.741, 4.761, 25.276], [8.018, 9.283, 13.923], [0.461, 7.461, 23.556], [5.588, 9.802, 24.241], [2.07, 9.91, 16.817], [6.684, 8.265, 21.399], [7.502, 2.626, 23.342], [6.437, 5.883, 22.588], [6.561, 3.05, 20.868], [3.977, 7.319, 22.218], [2.08, 2.423, 23.176], [7.634, 8.996, 18.754], [2.833, 0.495, 23.004], [6.154, 7.83, 24.412], [1.61, 3.399, 20.742], [1.048, 7.204, 19.335], [3.164, 7.472, 19.43], [6.474, 0.216, 22.624], [4.714, 4.047, 23.278], [4.056, 2.131, 21.319], [3.602, 6.491, 24.804], [2.96, 4.016, 22.106], [4.627, 2.754, 15.322], [9.18, 8.805, 17.542], [8.637, 9.217, 23.703], [9.981, 0.752, 23.147], [9.312, 10.204, 20.792], [8.993, 2.347, 25.381], [7.945, 5.272, 20.316], [1.929, 5.586, 22.769], [4.549, 1.237, 23.828], [2.464, 3.069, 16.166], [2.355, 0.226, 18.684], [8.271, 0.876, 24.262], [5.643, 6.678, 19.644], [10.265, 9.23, 22.481], [8.395, 4.003, 24.477], [7.495, 1.894, 18.124], [9.201, 7.47, 21.655], [3.995, 4.791, 20.47], [2.552, 7.619, 23.559], [1.547, 9.55, 23.308], [5.682, 3.042, 17.207], [4.085, 5.764, 18.565], [1.341, 2.853, 17.737], [4.889, 1.492, 18.106], [6.086, 10.079, 17.795], [9.556, 7.177, 18.627], [10.244, 9.943, 12.458], [4.205, 0.753, 14.886], [0.5, 1.427, 13.515], [6.765, 3.926, 13.114], [0.054, 6.145, 11.927], [0.966, 5.114, 13.612], [0.802, 3.068, 14.82], [1.803, 5.628, 18.141], [7.501, 6.29, 12.023], [9.008, 1.721, 16.698], [4.968, 4.379, 13.991], [6.09, 0.299, 14.416], [9.115, 1.516, 14.166], [8.313, 5.057, 15.689], [3.696, 9.988, 21.408], [2.058, 6.355, 16.171], [7.598, 0.791, 13.078], [8.783, 7.703, 15.844], [8.009, 7.243, 19.909], [7.327, 9.964, 20.622], [4.222, 9.79, 16.532], [10.712, 9.689, 15.46], [0.946, 8.66, 20.729], [2.682, 4.849, 15.014], [4.399, 6.872, 16.948], [9.876, 8.303, 14.236]]}, "run_times": ["melt and quench of 2 cells with the learned potential PET-MAD, 64 runs (174 atoms): 2,159 to 5,844 s each on 4 vCPUs (AMD EPYC, Intel Xeon).", "r²SCAN relaxation, 128 runs (174 atoms): 508 to 2,954 s each on 16 vCPUs (AMD EPYC, Intel Xeon).", "HSE06 single point, 4 runs (174 atoms): 959 to 1,443 s each on 16 vCPUs (AMD EPYC)."]}